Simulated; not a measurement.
{"formula": "CaZnGe", "space_group": "P-6m2", "property": "surface energy and work function", "of": {"face": "(1 0 -1 1)", "terminations": ["half a plane of Zn, with Ca at 0.59 Å and 2 Ge at 1.16 Å beneath it as cut", "half a plane of Zn, with Ca at 0.59 Å and ZnGe at 1.16 Å beneath it as cut"]}, "method": {"name": "r²SCAN on a slab", "program": "dft", "known_error": "In our r²SCAN tests, work functions were 0.2 eV too low on average and up to 0.7 (37 faces of 16 crystals), and five elements' mean surface energies within 21% of measurement; compounds' are untested."}, "notes": ["The surface stress is rough: in our test on one face of a metal, it went from 0.8 to 1.9 N/m with the mesh and the thickness.", "The cut leaves half of one plane on each side, and a face that ends in a whole plane can have very different values.", "The cut breaks 19.7 Ca–Zn (3.22 to 3.24 Å), 12.5 Ca–Ge (3.20 to 3.27 Å) and 5.4 Zn–Ge (2.44 Å) bonds per nm², for the two new faces together.", "The slab's two sides differ, so its energy and stress are their means, and any pair of numbers is in the order of the terminations.", "The slab is bare and stoichiometric. A learned potential (PET-OMat) chose its cut and starting positions, from which r²SCAN relaxed it, with its middle held. A reconstruction may have been missed, and no other thickness was tried."], "caution": "The crystal's structure or ground state is in some doubt; see the notes after the results.", "structure": {"cell": {"a": 4.229, "c": 12.68}, "sites": [["Ca", "1a", 0, 0, 0], ["Ca", "2g", 0, 0, 0.3347], ["Zn", "1d", "1/3", "2/3", 0.5], ["Zn", "2i", "2/3", "1/3", 0.1663], ["Ge", "1f", "2/3", "1/3", 0.5], ["Ge", "2h", "1/3", "2/3", 0.1718]], "relaxed_in": "r²SCAN", "starting_structure": "a calculated one from the Open Quantum Materials Database", "slab": {"atoms": 27, "thickness_A": 10.6, "surface_cell": {"a": 4.23, "b": 13.37, "gamma": 80.9}}}, "values": {"mean_surface_energy_J_per_m2": 1.08, "work_function_eV": [3.32, 3.11], "mean_tensile_surface_stress_averaged_over_directions_N_per_m": 0.2, "outer_atoms_move_out_from_slab_middle_A": [{"Zn": -0.26}, {"Zn": -0.22}]}, "ground_state": {"method": "r²SCAN", "program": "dft", "energy_above_hull_meV_per_atom": 19, "magnetic_order": "none"}, "notes_on_the_results": {"notes": ["Another cut of this face gives 1.26 J/m², as the mean of its two sides.", "The remaining notes are on the crystal's structure and ground state.", "The crystal lies 19 meV per atom above another structure of this formula, one from the Materials Project in space group P6_3/mmc."]}, "run_times": {"this_property": ["The learned potential PET-OMat, first guess at the structure, which DFT may not use (9 atoms): 7 s on 4 vCPUs (AMD EPYC).", "The learned potential PET-OMat, screening and relaxations of candidate slabs, 3 runs (at most 112 atoms): from 65 s (1 face) to 6.0 min (13 faces) on 16 vCPUs (AMD EPYC), summing to 8.8 min.", "r²SCAN relaxation in a fixed cell, 6 runs (cell with vacuum): from 11 s (9 atoms, 81 k-points, 5 steps) to 4.6 min (54 atoms, 18 k-points, 6 steps) on 16 vCPUs, summing to 7.9 min.", "r²SCAN single point, 4 runs (9 atoms): from 23 s (169 k-points, cell with vacuum) to 3.5 min (1,235 k-points) on 4 vCPUs (Intel Xeon), summing to 6.3 min.", "r²SCAN single point, 7 runs: from 30 s (18 atoms, 624 k-points) to 2.4 min (18 atoms, 702 k-points) on 16 vCPUs, summing to 8.1 min.", "Together these used 7.0 vCPU-hours.", "These runs were for 6 cuts of its faces together."]}}